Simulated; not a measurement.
{"material": "amorphous Al₅₁Si₂₀Y₁₅La₁₄ oxide", "nominal_atomic_percent": {"Al": 19.62, "La": 5.38, "O": 61.54, "Si": 7.69, "Y": 5.77}, "how_its_cells_were_made": "The learned potential PET-MAD-S 1.6 cooled 6 melts of about 100 atoms (starting temperature 3300 to 4100 K) at 72 to 90 K/ps, with its pressure corrected to DFT's, to 45% of their starting temperature, and then to 300 K in a few ps. VASP, in r²SCAN+rVV10 without spin, then relaxed each glass's atoms and volume at 0 K. Springs kept the hot anions from pairing. So fast a quench leaves more disorder than a real glass has, and the composition may really crystallise or unmix.", "cell": "Number 4 of 6. One cell's values scatter about the glass's.", "atoms_in_the_cell": {"Al": 19, "La": 5, "O": 61, "Si": 8, "Y": 6}, "structure": {"method": "A learned potential's quench, last relaxed in r²SCAN+rVV10 by our DFT code.", "cubic_cell_side_angstrom": 10.875, "positions_angstrom": {"Al": [[2.9, 1.67, 7.64], [9.72, 10.5, 3.12], [0.71, 6.31, 5.96], [0.74, 5.4, 0.16], [7.43, 10.77, 9.63], [2.39, 1.02, 1.95], [2.06, 2.34, 4.74], [2.92, 7.72, 7.93], [6.41, 4.34, 0.01], [1.58, 5.16, 3.45], [5.57, 2.3, 9.07], [4.86, 10.53, 7.71], [3.88, 9.23, 2.4], [6.7, 5.8, 4.13], [3.61, 7.32, 5.11], [9.08, 4.09, 6.46], [9.68, 8.87, 7.49], [6.96, 8.92, 7.85], [5.43, 7.04, 1.55]], "La": [[8.45, 6.71, 10.18], [5.85, 1.23, 1.66], [1.56, 9.98, 5.21], [5.84, 2.1, 5.7], [6.42, 8.94, 4.58]], "O": [[0.56, 9.86, 10.61], [6.22, 10.11, 6.58], [3.0, 3.4, 8.03], [4.44, 4.4, 2.76], [3.13, 5.67, 4.51], [10.32, 7.52, 6.38], [10.02, 5.33, 5.65], [3.02, 10.36, 1.37], [6.88, 7.91, 1.03], [9.27, 8.5, 0.78], [0.48, 7.17, 0.42], [3.64, 9.3, 7.99], [2.22, 7.59, 6.26], [5.21, 3.12, 10.58], [1.9, 8.17, 9.34], [5.12, 7.32, 6.01], [10.19, 7.99, 9.01], [1.26, 1.32, 0.65], [4.33, 1.03, 8.94], [10.01, 1.15, 9.91], [9.9, 0.31, 1.55], [8.23, 9.47, 2.89], [3.62, 6.06, 8.21], [1.78, 0.77, 8.69], [5.37, 10.15, 2.79], [9.33, 3.06, 2.92], [1.25, 5.37, 7.37], [2.02, 0.93, 3.66], [8.14, 8.19, 6.62], [6.75, 7.35, 8.66], [9.25, 5.62, 1.86], [0.77, 6.56, 4.1], [7.74, 3.55, 0.9], [3.71, 2.1, 1.66], [7.12, 1.59, 3.6], [10.74, 10.09, 6.86], [5.6, 4.78, 5.18], [9.65, 3.08, 7.73], [9.53, 0.83, 4.36], [3.41, 8.74, 4.08], [7.4, 10.47, 0.5], [5.71, 6.97, 3.3], [1.57, 1.64, 6.28], [10.14, 4.85, 10.31], [0.04, 9.33, 3.56], [1.21, 3.69, 4.17], [7.15, 1.61, 9.5], [3.75, 3.02, 4.91], [5.42, 5.59, 0.59], [8.13, 6.85, 4.5], [3.97, 7.89, 1.34], [5.98, 9.95, 9.04], [5.8, 3.25, 7.63], [8.29, 2.92, 5.42], [7.29, 4.73, 9.45], [4.06, 0.8, 6.52], [8.45, 9.87, 8.49], [7.98, 5.53, 6.81], [1.58, 5.04, 1.7], [7.24, 4.52, 3.18], [2.07, 4.9, 9.97]], "Si": [[2.43, 4.87, 8.35], [4.23, 4.46, 4.31], [7.89, 9.14, 1.3], [10.82, 0.47, 0.27], [8.48, 4.26, 2.23], [0.47, 8.28, 10.1], [8.89, 6.69, 5.98], [8.61, 2.12, 4.04]], "Y": [[10.25, 7.44, 2.61], [8.95, 3.15, 9.77], [3.53, 4.14, 0.86], [5.87, 5.65, 7.6], [2.83, 10.28, 9.96], [10.78, 1.16, 7.72]]}}, "density": {"method": "The volume that VASP's r²SCAN+rVV10 gave after the learned potential's quench.", "known_error": "It was 4% from the measured density (root mean square) in 45 oxide glasses and dense films.", "g_per_cm3": 3.8}, "thermal_conductivity": {"method": "Calculated by the harmonic theory of Allen and Feldman, in r²SCAN+rVV10 without spin, by our plane-wave PAW DFT code. That relaxed the cell's atoms again at its volume, to 0.003 eV/Å, and found its force constants by perturbation theory, at 500 eV and Γ. They were interpolated to 4×4×4 wavevectors, with the long-ranged forces of the Born charges. A mode's diffusivity sums its couplings to the others by the heat flux, and we gave that sum's delta function a Gaussian's standard deviation of 1.3 meV, which is four spacings of the lower half of the modes. The modes have Bose–Einstein statistics, and the structure is frozen at every temperature. Anharmonicity, the long free paths of sound waves, any electrons' heat and a film's interfaces are left out.", "known_error": "It usually reads low, and it failed its check on films. For about 55 bulk oxide glasses at room temperature, it gave a median 0.8 of the measured value, and 0.65 to 1.1 for eight in ten. About a quarter of those were measured as diffusivities, which we multiplied by our own heat capacities. For 19 oxide and nitride films the median was 0.8 too, but that range was 0.5 to 1.6, and it predicted the changes between one laboratory's films no better than assuming none. In–Zn and In–Ga–Zn oxides read 0.45 to 0.75, and no oxide of Hf or Zr could be checked. Other temperatures are nearly unchecked, and the cold values can be much lower still, as Si₃N₄'s was at 100 K.", "at_300_k_w_per_m_k": 0.909, "along_x_y_and_z_at_300_k_w_per_m_k": [0.821, 1.01, 0.892], "by_temperature_w_per_m_k": {"100 K": 0.426, "150 K": 0.609, "200 K": 0.743, "250 K": 0.839, "300 K": 0.909, "400 K": 0.999, "500 K": 1.05, "600 K": 1.08}}, "dielectric_response": {"method": "Perturbation theory in r²SCAN+rVV10 by our DFT code, on a shifted 2×2×2 mesh, with the ions' part from the harmonic modes at Γ. One soft mode can dominate that part in a cell.", "known_error": "These weren't themselves checked against measurements. In 356 oxide cells both constants were a median 2% above those of a method in VASP, whose static constant erred by about 25% against measured oxides. That one was 1.6 to 1.8 times too high for five of nine films with much La or Zr, and only 0.4 to 0.6 of the four highest measured constants, those of Nb₂O₅, SrTa₂O₆, LaLuO₃ and a bismuth borate.", "electronic_dielectric_constant": 3.01, "static_dielectric_constant": 13.6, "mean_born_charges_e": {"Al": 2.69, "La": 3.92, "O": -1.94, "Si": 3.21, "Y": 3.68}}, "run_times": ["r²SCAN+rVV10 relaxation, perturbation theory with a field and Allen–Feldman sums in our DFT code (99 atoms): 463 s on 16 vCPUs (AMD EPYC)."]}